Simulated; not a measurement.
{"formula": "Ba2Pd3AuSb4", "space_group": "P-4m2", "property": "Bader charges", "method": {"name": "r²SCAN+rVV10, with Bader's analysis of the density", "program": "our DFT code", "known_error": "In our tests on over 100 crystals, our DFT code's and VASP's mean charges of an element differed by 0.01 e in the median, and by about 0.3 e at most, in perchlorates, where our DFT code's match a calculation with all the electrons."}, "notes": ["Sites are numbered by element in the order of the structure's list, and are given only where an element's atoms differ by 0.05 e or more.", "A Bader charge is not an oxidation state: in a salt it's usually smaller, and in an alloy it also counts how the atoms share the space.", "Our own script averages the atoms' charges, and gives any maximum of the density on a bond between two like atoms of a non-metal or metalloid to those atoms.", "Electrons between the atoms, as in an electride, count as an atom's unless the density has a maximum there.", "The values leave out spin–orbit coupling."], "values": {"mean_charges_e": {"Ba": 1.29, "Pd": -0.61, "Au": -0.67, "Sb": -0.02}, "charges_of_unlike_sites_e": {"Pd1": -0.48, "Pd2": -0.68, "Sb1": 0.02, "Sb2": 0.02, "Sb3": -0.06}, "mean_basin_volumes_Å3": {"Ba": 25.8, "Pd": 22.1, "Au": 24.6, "Sb": 25.8}}, "structure": {"cell": {"a": 4.773, "c": 10.787}, "sites": [["Ba", "2g", 0, 0.5, 0.2452], ["Pd", "1a", 0, 0, 0], ["Pd", "2g", 0, 0.5, 0.6197], ["Au", "1b", 0.5, 0.5, 0], ["Sb", "1c", 0.5, 0.5, 0.5], ["Sb", "1d", 0, 0, 0.5], ["Sb", "2g", 0, 0.5, 0.869]], "relaxed_in": "r²SCAN+rVV10", "starting_structure": "a calculated one from the Alexandria database"}, "ground_state": {"method": "r²SCAN+rVV10", "program": "our DFT code", "energy_above_hull_meV_per_atom": 10, "magnetic_order": "none"}, "run_times": {"this_property": ["Our DFT code, r²SCAN+rVV10 single point with Bader charges (10 atoms, 384 k-points): 62 s on 4 vCPUs (AMD EPYC)."]}}